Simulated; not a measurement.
{"formula": "CoMo2Sb2O10", "space_group": "C2/c", "property": "magnetic ground state among collinear orders", "method": {"name": "r²SCAN+U (U = 2.3 eV on Co and 2.7 eV on Mo)", "program": "dft", "known_error": "On oxides and halides with a U in our tests, it told rightly whether a magnet has a net moment or is an antiferromagnet in 158 of 184, missed measured ordered moments by 0.3 μB on average, and gave an order to 10 of 11 that really have none. Its competing phases and elements may have used any of our builds. Put on one zero, their energies agreed within 0.13 meV per atom in nine of ten, but about one magnetic run in fifty ended in another state."}, "notes": ["The moments are spins alone, and a site's is that within a sphere whose radius is about 0.4 of its atom's shortest bond.", "A label such as O1 counts that element's sites, in the structure's order.", "The values with spin–orbit coupling rest on a further run, with no atom moved and the spins started along c. All the others leave it out.", "In our tests on oxides, the gap in r²SCAN with a U missed measured ones by 0.5 eV on average, and was about as often too wide as too narrow."], "caution": "Some of these results are doubtful; see the notes after them.", "values": {"magnetic_order": "ferromagnetic", "kind_of_order_is_decided_in_this_method": false, "net_moment_μB_per_formula_unit": 3.0, "magnetisation_T": 0.17, "site_moments_μB": {"Co": 2.6, "O1": 0.03}, "with_spin_orbit": {"sizes_of_spin_moments_μB": {"Co": 2.6}, "net_spin_moment_μB_per_formula_unit": 3.0}, "without_it_on_the_same_k_points": {"sizes_of_spin_moments_μB": {"Co": 2.6}, "net_spin_moment_μB_per_formula_unit": 3.0}, "list_of_orders": [{"order": "spins opposed in half of the Co–Co pairs at 3.13 Å, half at 4.68 Å and none at 13.87 Å", "energy_meV_per_magnetic_atom": -0.9}, {"order": "spins opposed in half of the Co–Co pairs at 3.13 Å, half at 4.68 Å and all at 13.87 Å", "energy_meV_per_magnetic_atom": -0.9}, {"order": "spins opposed in half of the Co–Co pairs at 3.13 Å, half at 4.68 Å and half at 13.87 Å", "energy_meV_per_magnetic_atom": -0.8}, {"order": "spins opposed in none of the Co–Co pairs at 3.13 Å, all at 4.68 Å and half at 13.87 Å", "energy_meV_per_magnetic_atom": -0.1}, {"order": "parallel spins", "energy_meV_per_magnetic_atom": 0}, {"order": "spins opposed in all of the Co–Co pairs at 3.13 Å, all at 4.68 Å and all at 13.87 Å", "energy_meV_per_magnetic_atom": 2.2}]}, "structure": {"cell": {"a": 27.614, "b": 5.825, "c": 5.019, "beta": 94.74}, "sites": [["Co", "4e", 0, 0.1608, 0.25], ["Mo", "8f", 0.0825, 0.3097, 0.7723], ["Sb", "8f", 0.1915, 0.2943, 0.2047], ["O", "8f", 0.0399, 0.1285, 0.9224], ["O", "8f", 0.048, 0.3873, 0.4515], ["O", "8f", 0.1232, 0.4076, 0.0991], ["O", "8f", 0.1257, 0.1251, 0.6782], ["O", "8f", 0.2129, 0.4053, 0.8636]], "relaxed_in": "r²SCAN+U (U = 2.3 eV on Co and 2.7 eV on Mo)", "starting_structure": "a calculated one from the Open Quantum Materials Database"}, "ground_state": {"method": "r²SCAN+U", "program": "dft", "energy_above_hull_meV_per_atom": 80}, "notes_on_the_results": {"notes": ["By their coarse meshes of k-points, the list's energies can be several meV off.", "The magnetic order is undecided, since the lowest states are too close to rank with confidence. One of them has opposed spins and no net moment, and the values are for another.", "No state is clearly lower than this one, of those found from ten collinear starts. The list's distances and energies, per Co, are from rougher runs with fewer k-points, on the structure relaxed from parallel spins. With the full k-points, and relaxed only where that promised a gain, the best other state lies 0.9 meV per Co lower. That is so slight that parallel spins are shown by convention. The gap depends on the order: in r²SCAN+U and on the same k-points, another state, with opposed spins and no net moment, has a gap that is 0.24 eV wider. The list leaves out further states, from 0.0 up.", "The electrons with a U may settle in several states, and this is the lowest that a search found in this cell."]}}